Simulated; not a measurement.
{"film": "amorphous In–Ga–Zn oxide (In:Ga:Zn = 2:1:1)", "defect": "a proton", "series": "Protons in whole cells of amorphous In–Ga–Zn oxides, from film to film", "method": "Plane-wave PAW DFT in our DFT code, at the one k-point (¼, ¼, ¼) and at the film's own fixed lattice. r²SCAN found the structures, with the middle of a smooth cutoff at 330 eV in the searches and then at 540 eV. HSE06, DD-PBE0 and HISS are single points at those structures, at 510 eV. DD-PBE0 has 1/ε∞ = 0.267 of exact exchange, by the film's calculated ε∞, and HISS is a double range-separated hybrid. An even number of electrons was relaxed without spin, and then tested for a lower magnetic state in r²SCAN, but not in the hybrids. \"HSE06, relaxed\" has each structure converged again in HSE06. The search alone was at the k-point (½, ½, ½). A site is named by the metals about its O in the perfect film. The proton was relaxed from three starts on every O, and from more on the lower ones, with no anneal of the film. The hydride was relaxed in holes throughout the cell, and again about the lowest. A minimum or a hop wasn't kept if its atoms that move over 0.5 Å are 20 or more, and form a chain across the cell, and so join their own images. A glass can relax for good when it's disturbed. So at low or limiting minima the defect was undone and the film relaxed, and any gain of over 0.05 eV was added back there, and at each minimum that is nearer to that film than to the first. That test can miss a gain, so a low site may still owe some of its depth to one. It can also find a gain that a form hadn't taken, which puts that form too high. H⁻ was also searched at a few single sites of the same cell, at (¼, ¼, ¼) and with its hops. The lowest of those forms count too where, after tests for a chain and for a gain, they lie clearly under the others in r²SCAN or in a hybrid's single point. At −1, H was also searched throughout the cell as a hydroxyl beside two electrons that metals trap, mostly by drawing two metals together as the O between them made way. That search was at (¼, ¼, ¼), and passed over any form whose undoing left the glass itself lower. Each such form has its own correction for images. It had no hops, so how fast it arises is unknown. Hops between those minima were then tried in rounds, the likeliest to carry the flow first, by nudged elastic bands or from guessed saddles, and each saddle was converged and relaxed down both sides. It gets the lesser of their gains, and lies no lower than either. A converged elastic band also joins its own ends, at its top, and a low one that failed to was run longer, with twice the images. A band can step over a narrow saddle or a gain, or pass through a minimum or a hop that spans the cell, and so may join its ends too low. The search paired only minima whose O lie within 3.5 Å in the perfect film, and tried at most two hops between two O. But the film can shift two O together, so a last stage also allowed pairs whose O lie further apart, and any hop that was guessed to be low. It tried those that were likely to lower the way across, in up to six rounds. The long-range barrier is the top of the lowest way that was found from a site to its own periodic image, over the cell's lowest site, without the zero-point energy. The diffusivity D is that of one defect in equilibrium on the whole periodic network, as the mean of three axes. The search aims at the lowest way in any direction, so D is often that of one channel, which repeats from cell to cell. Rates are from harmonic transition-state theory with quantum modes and no thermal expansion, times Skodje and Truhlar's tunnelling factor for a parabolic barrier. A prefactor is one saddle's rate divided by exp(−barrier/kT), so it includes the zero-point energy, which the barrier leaves out. Every method's rate has r²SCAN's prefactor, in which any other mode within 15 cm⁻¹ of zero counts as 15. The modes are the whole cell's, at the search's settings. A site's share of the time includes its vibrations' free energy, and a rate from the lowest site counts only for that site's share. Only the sites and saddles that matter most were converged at 540 eV, and have their own hybrids and modes. The rest keep the search's energies, moved as those moved on average, though a hybrid can reorder them by a few tenths of an eV. A linear fit of ours, of the hybrids' energies to interatomic distances, then picked any further minima of charge +1 that a hybrid might put under the lowest, and up to three of those were converged too. One was passed over if it lay in another relaxed film, or if its own or a neighbour's undoing showed a gain in r²SCAN, or by that fit one of over half its depth in a hybrid. No value is the fit's. It also picked saddles to converge, where their assumed heights made a hybrid's way across seem too low or too high. A step's free energy is never taken as lower than that of either end. Where unconverged minima more than halved D in that way, the weightiest were converged too. A missed hop would make D too low, and a missed deeper site too high. A real film also has rarer and deeper sites than one cell, and other defects that trap, so fewer defects should move more slowly there. A formation energy has the Fermi level at the same method's conduction edge, with the atoms at rest, counts O from ½O₂ and H from ½H₂, and has Kumagai and Oba's correction for a charge's images, as the mean over the cell's converged structures at that charge. The level is the Fermi level at which the lowest forms that were found at the two charges tie, wherever they lie in the cell. It's counted from that edge, so one in the gap is negative. D at the edge is for the Fermi level at the conduction edge, if the proton freely becomes the cell's lowest hydride or, where that was searched, its lowest hydroxyl beside two trapped electrons, which are assumed not to move. It counts H's own three modes in each. A hydride can in fact hop, which may raise it by several decades where the (+1/−1) level is in the gap, while a lower form at −1 would lower it. In, Ga and Zn count as bonded to O within 2.65, 2.35 and 2.5 Å, and to H within 2.45, 2.2 and 2.25. A bond to O is broken or made if it passes that by 0.15 Å on both sides.", "film's_making": "The film is modelled by 8 cubic, periodic and stoichiometric cells of 171 atoms, with no surface and no hydrogen of their own. A learned potential cooled each from a melt, at 10 K/ps from 1,900 to 700 K, at no pressure. r²SCAN relaxed the cells to zero pressure, though a cube keeps a shear stress of about 1 GPa, and aged them: it put a vacancy (neutral, and +2) or a proton at each O, or a hydride beside each metal atom, relaxed, undid that and relaxed again, and kept any form that was over 0.04 eV lower with no O–O or metal–metal bond. A wider search can still find lower ones. A sputtered or ALD film isn't made so, and its structure may differ.", "known_errors": "In six cells of different compositions, r²SCAN's search went on with more starts at every O and about 70% more hops, but within its limits on which minima it pairs. That moved the barrier by at most 0.04 eV (3%), and D at 300 °C by at most 0.4 of a decade. An anneal by a learned potential, of 32 ps at up to 900 K, then led to a deeper site in two, by 0.12 and 0.18 eV (9 and 15% of the barrier, and about a decade in D), or in all six, by up to 0.5, if changes that span the cell count. In 14 cells the lowest site and the two weightiest saddles were converged again in a cell eight times as large, in r²SCAN at the lower cutoff and with no new search. The heights of 27 saddles moved by 0.12 eV (root mean square; 9% of the mean barrier), and by up to 0.3, while 1 didn't converge. None of those cells was of lowered density. Some of a site's depth in a hybrid may be a gain of the film's that r²SCAN lacks. The remaining tests were of single hops in such films. At the full cutoff and with opposite finite differences, 12 hops' r²SCAN prefactors moved by 0.08 of a decade (root mean square; 20%), but the harmonic approximation itself wasn't tested. At the same structures, 31 r²SCAN barriers differed in VASP by 0.05 eV (root mean square; 6%). Against the RPA at the same structures, 36 barriers of defects with H were on average 12% lower in r²SCAN, and 7 to 8% in HSE06 and DD-PBE0, while HISS's scattered by 12%. For 24 of bare vacancies, the root mean square difference was 5% in HSE06 and DD-PBE0, 10% in r²SCAN and 14% in HISS.", "lab_check": "For H⁺ in crystalline In₂O₃, HSE06's diffusivity at 450 °C was 6 times the measured one, within our bar of 30 times, but its activation energy was 44% (0.21 eV) too high, which misses our bar of 25%. In amorphous InGaZnO₄, HSE06's diffusivity (a geometric mean of eight cells) was off from four measured ones by a factor of 12 (from the logarithms' root mean square), within the bar of 30, being about 12 times too low at 100 °C and 19 times too high at 400. Its activation energy was 54% (0.44 eV) over the slope through those four, which misses the bar of 25%, and the other methods' were 46 to 68% over. The search was widened after the first comparison, in which HSE06 had a factor of 14 and 61%. The four are from one study, by way of a later paper's figure, of films rich in H whose ratio we took to be 1:1:1, and don't lie on one line: deuterium's slope up to 200 °C is 0.89 eV, and H's from 300 °C is 1.29. In crystalline ZnO, where we set no bar as measured slopes disagree, HSE06's diffusivity at 300 °C was about 85 times two measured ones, which traps may lower. Models of films' anneals and transistors' drift that were built on like calculations have missed their tests against measurements.", "cell": {"name": "cell 3", "atoms": "In36 Ga18 Zn18 O99", "side_Å": 13.0, "film's_density_g/cm³": 6.1, "defects_per_cm³": "5e+20"}, "search": "444 relaxations and 395 tried hops (35 of them in the last stage) gave 365 minima and 288 saddles that were kept. Of those, 4 sites and 19 tops were converged at 540 eV and kept, which in r²SCAN at 300 °C have 97% of the defect's time and 72% of the resistance. The main ones are given.", "lowest_sites": [{"site": "O 163 (InGaZn)", "hydrogen": [{"nearest_O_Å": 0.984, "next_O_Å": 1.77, "between_those_O_Å": 2.7, "nearest_O's_metals": "Ga at 1.99 Å (5 O), In at 2.17 Å (6 O), Zn at 2.20 Å (4 O)", "Bader_charge_e": 0.62}], "film's_change": {"furthest_move": "Zn by 1.51 Å", "move_over_0.5_Å": "2 Zn and 3 O", "bonds_broken": "2 Zn–O", "bonds_made": "1 Ga–O and 5 Zn–O"}, "over_the_lowest_eV": {"r²SCAN": 0.0, "HSE06": 0.0, "DD-PBE0": 0.0, "HISS": 0.0, "HSE06, relaxed": 0.0}, "share_of_the_defect's_time_in_r²SCAN": {"100 °C": "61%", "400 °C": "19%"}}, {"site": "O 166 (In3)", "hydrogen": [{"nearest_O_Å": 0.966, "next_O_Å": 2.68, "between_those_O_Å": 3.2, "nearest_O's_metals": "In at 2.23 Å (6 O), In at 2.30 Å (6 O), In at 2.30 Å (6 O)", "Bader_charge_e": 0.59}], "film's_change": {"furthest_move": "In by 0.16 Å"}, "over_the_lowest_eV": {"r²SCAN": 0.15, "HSE06": 0.22, "DD-PBE0": 0.24, "HISS": 0.27, "HSE06, relaxed": 0.23}, "share_of_the_defect's_time_in_r²SCAN": {"100 °C": "38%", "400 °C": "72%"}}], "lowest_way_across_in_r²SCAN": {"steps": 21, "sites": "O 79 (InZn2), O 98 (In2Zn2), O 161 (InGaZn), O 169 (In3), O 143 (In2GaZn), O 144 (GaZn3), O 108 (InGaZn), O 168 (In2Ga), O 140 (GaZn2), O 79 (InZn2)"}, "limiting_steps": [{"step": "the proton moves to another O", "top": "a saddle", "sites": ["In3", "InZn2"], "H_moves_Å": 2.98, "film's_change": {"furthest_move": "O by 0.40 Å"}, "hydrogen": [{"nearest_O_Å": 1.225, "next_O_Å": 1.25, "between_those_O_Å": 2.44, "nearest_O's_metals": "Zn at 1.95 Å (4 O), Zn at 2.02 Å (4 O), In at 2.17 Å (6 O)", "Bader_charge_e": 0.59}], "atoms_within_3.5_Å_of_the_moving_H_xyz": "H 0.00 0.00 0.00; O -0.51 -0.02 -1.12; O 0.45 -0.40 1.10; In -0.75 -1.94 -0.14; Zn 0.89 1.26 -1.57; In 0.31 1.56 1.91; O 0.69 2.49 -0.06; O -1.63 1.68 1.30; O 2.36 -0.13 -1.86; O -2.72 -1.34 0.44; Zn -1.86 0.40 -2.55; O 0.74 -2.82 -1.41; In 1.51 -1.89 2.32; Ga 1.53 -1.62 -2.58; O 0.09 -3.23 1.28", "imaginary_wavenumber_cm⁻¹": 1146, "over_the_lowest_site_eV": {"r²SCAN": 1.47, "HSE06": 1.5, "DD-PBE0": 1.53, "HISS": 1.6, "HSE06, relaxed": 1.51}, "prefactor_from_r²SCAN's_lowest_site_THz": {"100 °C": 82000.0, "200 °C": 23000.0, "300 °C": 11000.0, "400 °C": 7200.0}, "share_of_the_network's_resistance_in_r²SCAN": {"100 °C": "44%", "400 °C": "14%"}, "sets_the_barrier_in": ["HISS"]}, {"step": "the proton moves to another O", "top": "a saddle", "sites": ["In3", "In4"], "H_moves_Å": 1.93, "film's_change": {"furthest_move": "In by 0.77 Å", "move_over_0.5_Å": "1 In", "bonds_broken": "2 In–O and 1 Ga–O", "bonds_made": "1 In–O"}, "hydrogen": [{"nearest_O_Å": 1.208, "next_O_Å": 1.26, "between_those_O_Å": 2.44, "nearest_O's_metals": "In at 2.11 Å (4 O), In at 2.17 Å (6 O), In at 2.24 Å (6 O)", "Bader_charge_e": 0.59}], "atoms_within_3.5_Å_of_the_moving_H_xyz": "H 0.00 0.00 0.00; O -0.91 0.66 0.44; O 0.90 -0.87 -0.16; In -0.41 -0.74 2.02; In 2.09 0.81 -0.96; In -2.51 -0.38 -0.75; O -1.81 -1.86 0.74; O -1.12 -1.47 -1.99; O 0.54 1.20 -2.51; In -0.19 -2.80 -0.62; O 1.58 -0.65 2.53; In -1.26 2.68 0.92; O 1.51 2.73 -0.11; Ga -0.27 -0.33 -3.18; In 2.51 -1.92 1.19; O -2.43 1.26 -2.04", "over_the_lowest_site_eV": {"r²SCAN": 1.41, "HSE06": 1.44, "DD-PBE0": 1.47, "HISS": 1.53, "HSE06, relaxed": 1.47}, "share_of_the_network's_resistance_in_r²SCAN": {"100 °C": "20%", "400 °C": "12%"}}, {"step": "the proton moves to another O", "top": "a saddle", "sites": ["GaZn3", "In2GaZn"], "H_moves_Å": 2.22, "film's_change": {"furthest_move": "O by 0.49 Å", "bonds_broken": "1 In–O"}, "hydrogen": [{"nearest_O_Å": 1.182, "next_O_Å": 1.27, "between_those_O_Å": 2.43, "nearest_O's_metals": "Ga at 1.89 Å (4 O), Zn at 2.05 Å (4 O), Zn at 2.11 Å (5 O)", "Bader_charge_e": 0.61}], "atoms_within_3.5_Å_of_the_moving_H_xyz": "H 0.00 0.00 0.00; O -0.63 0.69 -0.72; O 0.42 -0.97 0.69; Zn -1.42 -1.26 -0.80; Ga 0.89 0.07 2.16; Ga 0.66 1.30 -1.97; O 0.02 1.69 1.99; Zn 0.47 2.77 0.51; O 1.88 2.04 -0.78; Zn -2.50 1.51 -0.60; O 2.69 -0.88 -1.06; In 2.13 -2.26 0.35; O -0.49 -2.49 -1.89; O 2.70 0.47 1.68; O 0.64 -0.09 -3.15; O -0.87 -0.80 3.00; O -2.15 -2.41 0.71; In -1.86 1.11 2.56; O -3.24 -0.30 -0.83", "imaginary_wavenumber_cm⁻¹": 830, "over_the_lowest_site_eV": {"r²SCAN": 1.38, "HSE06": 1.43, "DD-PBE0": 1.46, "HISS": 1.59, "HSE06, relaxed": 1.45}, "prefactor_from_r²SCAN's_lowest_site_THz": {"100 °C": 21000.0, "200 °C": 7300.0, "300 °C": 3900.0, "400 °C": 2600.0}, "share_of_the_network's_resistance_in_r²SCAN": {"100 °C": "12%", "400 °C": "15%"}}, {"step": "the proton turns on its O", "top": "a saddle", "sites": ["InZn2"], "H_moves_Å": 2.54, "film's_change": {"furthest_move": "O by 0.56 Å", "move_over_0.5_Å": "1 O"}, "hydrogen": [{"nearest_O_Å": 0.967, "next_O_Å": 1.98, "between_those_O_Å": 2.79, "nearest_O's_metals": "Zn at 1.95 Å (4 O), In at 2.18 Å (6 O), Zn at 2.35 Å (4 O)", "Bader_charge_e": 0.56}], "atoms_within_3.5_Å_of_the_moving_H_xyz": "H 0.00 0.00 0.00; O 0.96 0.10 -0.05; Zn -0.60 1.09 -1.50; O -1.50 -0.60 -1.15; In 1.05 -1.52 1.41; O -1.04 -0.98 1.85; Zn -2.06 0.67 1.08; O -1.44 2.13 -0.12; Zn 2.37 1.44 -0.15; Ga -1.96 -2.08 0.15; O -0.22 -2.87 0.13; O 0.00 1.90 2.67; O 1.86 -1.43 -2.42; O 0.16 1.15 -3.26; O 2.40 -2.50 0.05; O 2.21 -0.28 2.68", "imaginary_wavenumber_cm⁻¹": 642, "over_the_lowest_site_eV": {"r²SCAN": 1.43, "HSE06": 1.45, "DD-PBE0": 1.46, "HISS": 1.47, "HSE06, relaxed": 1.45}, "prefactor_from_r²SCAN's_lowest_site_THz": {"100 °C": 3900.0, "200 °C": 3300.0, "300 °C": 3000.0, "400 °C": 2900.0}, "share_of_the_network's_resistance_in_r²SCAN": {"100 °C": "9%", "400 °C": "12%"}, "sets_the_barrier_in": ["r²SCAN"]}, {"step": "the proton moves to another O", "top": "a saddle", "sites": ["InZn2", "GaZn2"], "H_moves_Å": 2.46, "film's_change": {"furthest_move": "Zn by 1.16 Å", "move_over_0.5_Å": "1 Zn", "bonds_broken": "1 In–O and 1 Zn–O", "bonds_made": "1 In–O and 2 Zn–O"}, "hydrogen": [{"nearest_O_Å": 1.239, "next_O_Å": 1.25, "between_those_O_Å": 2.49, "nearest_O's_metals": "Zn at 1.94 Å (4 O), Zn at 2.03 Å (5 O), In at 2.43 Å (6 O)", "Bader_charge_e": 0.61}], "atoms_within_3.5_Å_of_the_moving_H_xyz": "H 0.00 0.00 0.00; O -0.56 -0.81 0.76; O 0.55 0.83 -0.75; Zn 0.95 -0.27 2.00; Zn -2.25 -0.51 -0.13; Ga -0.12 0.74 -2.44; O 2.16 -1.23 0.66; O -1.78 -0.19 -2.13; Ga 1.29 -2.64 -0.15; Zn 1.47 2.57 -0.59; O 0.27 1.52 2.63; O -0.05 -2.79 -1.43; Zn 3.24 0.01 -0.52", "imaginary_wavenumber_cm⁻¹": 1086, "over_the_lowest_site_eV": {"r²SCAN": 1.32, "HSE06": 1.48, "DD-PBE0": 1.52, "HISS": 1.77, "HSE06, relaxed": 1.5}, "prefactor_from_r²SCAN's_lowest_site_THz": {"100 °C": 95000.0, "200 °C": 23000.0, "300 °C": 10000.0, "400 °C": 5900.0}, "share_of_the_network's_resistance_in_r²SCAN": {"100 °C": "0%", "400 °C": "1%"}, "sets_the_barrier_in": ["HSE06", "DD-PBE0", "HSE06, relaxed"]}], "long-range_barrier_eV": {"r²SCAN": 1.43, "HSE06": 1.48, "DD-PBE0": 1.52, "HISS": 1.6, "HSE06, relaxed": 1.5}, "its_range_across_methods": {"eV": 0.18, "percent_of_their_mean": 12}, "that_barrier_plus_the_lowest_site's_formation_energy_eV": {"r²SCAN": -0.06, "HSE06": 0.12, "DD-PBE0": 0.5, "HISS": 0.51, "HSE06, relaxed": 0.21}, "level_(+1/−1)_between_the_lowest_forms,_with_H⁻_alone_at_−1,_from_the_conduction_edge_eV": {"r²SCAN": 1.24, "HSE06": 1.07, "DD-PBE0": 0.71, "HISS": 0.7, "HSE06, relaxed": 1.02}, "that_level_with_the_lower_of_H⁻_and_a_hydroxyl_beside_two_trapped_electrons_eV": {"r²SCAN": 1.1, "HSE06": 0.85, "DD-PBE0": 0.5, "HISS": 0.58, "HSE06, relaxed": 0.82}, "methods_agree_on_that_one's_sign": true, "diffusivity": {"100 °C": {"log10_of_D_in_cm²/s": {"r²SCAN": -17.3, "HSE06": -17.8, "DD-PBE0": -18.2, "HISS": -20.4, "HSE06, relaxed": -17.9}, "range_in_decades": 3.0, "log10_of_D_at_the_edge": "the same", "proton's_over_deuteron's_in_r²SCAN": 4.1}, "200 °C": {"log10_of_D_in_cm²/s": {"r²SCAN": -13.9, "HSE06": -14.1, "DD-PBE0": -14.4, "HISS": -16.0, "HSE06, relaxed": -14.2}, "range_in_decades": 2.1, "log10_of_D_at_the_edge": "the same", "proton's_over_deuteron's_in_r²SCAN": 2.6}, "300 °C": {"log10_of_D_in_cm²/s": {"r²SCAN": -11.7, "HSE06": -11.8, "DD-PBE0": -12.0, "HISS": -13.1, "HSE06, relaxed": -11.8}, "range_in_decades": 1.4, "log10_of_D_at_the_edge": "the same", "proton's_over_deuteron's_in_r²SCAN": 2.1}, "400 °C": {"log10_of_D_in_cm²/s": {"r²SCAN": -10.1, "HSE06": -10.2, "DD-PBE0": -10.3, "HISS": -11.2, "HSE06, relaxed": -10.2}, "range_in_decades": 1.0, "log10_of_D_at_the_edge": "the same", "proton's_over_deuteron's_in_r²SCAN": 1.9}}, "Arrhenius_fit_of_D": {"activation_energy_eV": {"r²SCAN": 1.2, "HSE06": 1.27, "DD-PBE0": 1.3, "HISS": 1.53, "HSE06, relaxed": 1.28}, "log10_of_D0_in_cm²/s": {"r²SCAN": -1.2, "HSE06": -0.7, "DD-PBE0": -0.5, "HISS": 0.3, "HSE06, relaxed": -0.6}}, "notes": ["The defect was undone at 66 minima of charge +1, and the film gained under 0.05 eV at each.", "At 1 of these sites and saddles the modes failed, or didn't suit a minimum or a saddle, so the others' stand in.", "At 1 of the sites and tops that matter the run at the full cutoff failed or moved away, so the search's energy stands in."], "run_times": ["rough r²SCAN relaxations of a search, in our DFT code, 61 runs (171 atoms): 44 to 211 s each on 4 vCPUs (AMD EPYC, Intel Xeon).", "rough r²SCAN searches for saddles, from guesses or nudged elastic bands, with their descents, in our DFT code, 120 runs (172 atoms): 607 to 4,214 s each on 4 vCPUs (AMD EPYC, Intel Xeon).", "rough r²SCAN nudged elastic bands with twice the images, and their saddles and descents, in our DFT code, 3 runs (172 atoms): 352 to 789 s each on 8 vCPUs (AMD EPYC).", "rough r²SCAN searches for saddles, from guesses or nudged elastic bands, with their descents, in our DFT code, 35 runs (172 atoms): 51 to 823 s each on 8 vCPUs (AMD EPYC, Intel Xeon).", "rough r²SCAN relaxations of a search, in our DFT code, 11 runs (171 atoms): 28 to 97 s each on 8 vCPUs (AMD EPYC, Intel Xeon).", "r²SCAN relaxation and single point, in our DFT code, 5 runs (172 atoms): 12 to 21 s each on one H200.", "single points in HSE06, DD-PBE0, HISS, with the search for lower states, in our DFT code, 15 runs (172 atoms): 39 to 57 s each on one H200.", "HSE06 relaxation and single point, in our DFT code, 5 runs (172 atoms): 20 to 43 s each on one H200.", "the whole cell's rough r²SCAN force constants, by finite differences, in our DFT code, 15 runs (172 atoms): 128 to 181 s each on one H200.", "r²SCAN saddle search and single point, in our DFT code, 10 runs (172 atoms): 13 to 19 s each on one H200.", "HSE06 saddle search and single point, in our DFT code, 10 runs (172 atoms): 30 to 68 s each on one H200.", "the molecule H₂ in each method, in our DFT code (2 atoms): 179 s on 8 vCPUs (AMD EPYC).", "r²SCAN saddle search and single point, in our DFT code, 8 runs (172 atoms): 302 to 470 s each on 8 vCPUs (AMD EPYC, Intel Xeon).", "single points in HSE06, DD-PBE0, HISS, with the search for lower states, in our DFT code, 8 runs (172 atoms): 40 to 69 s each on one H100.", "HSE06 saddle search and single point, in our DFT code, 8 runs (172 atoms): 33 to 47 s each on one H100.", "the whole cell's rough r²SCAN force constants, by finite differences, in our DFT code, 8 runs (172 atoms): 145 to 191 s each on one H100."]}